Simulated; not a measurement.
{"material": "amorphous In₃₅Zn₂₇Sn₂₆Hf₁₂ oxide", "family": "amorphous oxide semiconductors", "design": {"base": "In", "second": "Zn", "second_percent": 27, "third": "Hf", "third_percent": 12, "fourth": "Sn", "fourth_percent": 26}, "nominal_atomic_percent": {"Hf": 4.7, "In": 13.7, "O": 60.86, "Sn": 10.18, "Zn": 10.57}, "method": "One cell of this glass, which learned potentials quenched from the melt and DFT then relaxed. One cell's values scatter about the glass's. Springs kept the hot anions from pairing. So fast a quench leaves more disorder than a real glass has, and the composition may really crystallise or unmix. VASP then calculated the cells in r²SCAN+rVV10 at one k-point, without spin. A cell counts as relaxed if no force is over 0.15 eV/Å. A learned potential proposes how the ions follow a strain or a field, and directions in which it slides are pinned. That can leave one cell's modulus a fifth too high. The moduli are Voigt's averages, an upper bound. Neighbours are counted within 1.32 times the cation's usual distance to its three nearest anions, and their means are over the cations. The mean bond length averages each kind of bond's median. The formation energy is from the elements' crystals and molecules, whose runs had their own cutoff and k-meshes, with no correction. The electrons' responses are plain r²SCAN's. The spectrum is of independent electrons on a finer mesh, with the empty bands raised by HSE06's shift. Tauc's line is fitted where α is 30,000 to 200,000 per cm, and no gap is given where it ends well below the cells' lowest transitions. The index is at 633 nm, from ε∞ in a finite field, with that spectrum's dispersion.", "check_against_measurements": {"summary": "Against measurements on dense films and bulk glasses of oxides and oxynitrides, this method's mean error, and its root-mean-square error in a change, were: density 1% low and 5% (45 cases); Young's modulus 18% low and 21% (29 cases); index 1% high and 3% (34 cases); dielectric constant κ 3% low and 37% (76 cases); Tauc gap 13% low and 23% (31 cases, and 1 with no value). Over amorphous materials of all sorts, they were 1% high and 2% for 50 bond lengths, and 1% high and 13% for 53 coordination numbers. No formation energy or thermal conductivity was compared.", "properties": {"density": {"bar": "met", "least_change_taken_as_resolved": "12%"}, "Young's modulus": {"bar": "missed, with an error in a change of 21% (23% among films), against a bar of 11% and 64% for predicting no change", "least_change_taken_as_resolved": "26%"}, "refractive index": {"bar": "missed, with an error in a change of 4.1% among films, against a bar of 3.5% and 19% for predicting no change", "least_change_taken_as_resolved": "7%"}, "dielectric constant κ": {"bar": "missed, with an error in a change of 37% (45% among films), against a bar of 15% and 90% for predicting no change", "least_change_taken_as_resolved": "57%"}, "mean bond length": {"bar": "missed, with an error in a change of 2.7% among films, against a bar of 2% and 22% for predicting no change", "least_change_taken_as_resolved": "4%"}, "mean coordination number": {"bar": "missed, with an error in a change of 13% (15% among films), against a bar of 10% and 69% for predicting no change", "least_change_taken_as_resolved": "17%"}}}, "atoms_in_the_cell": {"Hf": 5, "In": 14, "O": 63, "Sn": 11, "Zn": 10}, "density_g_per_cm3": 6.734, "youngs_modulus_gpa": 95.45, "mean_coordination": 5.35, "mean_bond_length_angstrom": 2.091, "formation_energy_ev_per_atom": -1.983, "bulk_modulus_gpa": 96.188, "shear_modulus_gpa": 35.759, "failures": [], "structure_from_the_learned_potential": {"cubic_cell_side_angstrom": 11.047, "positions_angstrom": {"Hf": [[3.747, 3.241, 10.295], [7.917, 11.046, 6.685], [5.732, 1.868, 1.365], [6.103, 2.678, 4.651], [8.457, 0.369, 0.234]], "In": [[8.468, 8.197, 9.12], [2.117, 2.397, 2.246], [5.139, 6.84, 9.05], [10.16, 7.292, 1.118], [2.892, 9.047, 8.966], [1.436, 10.009, 2.89], [2.885, 4.619, 5.099], [2.405, 6.669, 0.239], [7.261, 5.141, 0.125], [7.482, 8.939, 3.201], [0.924, 2.923, 7.709], [2.274, 8.218, 5.649], [9.889, 8.9, 5.628], [7.628, 5.136, 7.464]], "O": [[9.371, 4.448, 6.545], [3.734, 1.987, 0.951], [1.846, 0.998, 3.694], [5.967, 10.721, 7.338], [10.264, 0.372, 10.532], [4.738, 1.704, 5.829], [8.295, 10.484, 1.921], [3.358, 6.49, 6.414], [5.084, 3.246, 2.954], [0.795, 6.187, 1.425], [6.206, 6.642, 7.268], [1.539, 0.313, 0.858], [6.48, 1.262, 3.146], [7.891, 1.687, 5.383], [7.969, 0.788, 8.536], [3.028, 6.901, 9.252], [4.943, 9.0, 9.46], [10.006, 0.292, 6.501], [7.57, 4.146, 4.527], [9.441, 5.213, 0.404], [0.548, 3.0, 1.054], [1.149, 10.14, 9.136], [0.214, 2.938, 5.656], [2.821, 3.683, 6.985], [9.453, 6.859, 5.129], [4.294, 6.145, 3.727], [1.04, 5.657, 5.129], [4.495, 4.616, 8.875], [8.545, 2.269, 1.297], [9.269, 6.423, 8.21], [8.259, 10.04, 4.749], [8.716, 7.409, 2.5], [3.033, 9.629, 6.986], [3.157, 4.685, 0.496], [0.671, 5.125, 8.091], [5.61, 3.767, 0.433], [6.754, 5.452, 2.12], [5.148, 10.986, 0.198], [6.895, 1.529, 10.706], [8.605, 9.229, 7.339], [4.998, 4.409, 5.573], [1.541, 1.029, 6.892], [10.314, 2.896, 9.13], [2.248, 8.788, 0.012], [3.458, 9.992, 2.502], [4.476, 8.521, 4.907], [0.442, 7.952, 6.723], [4.705, 1.808, 8.937], [4.2, 6.905, 1.267], [10.031, 1.704, 3.731], [0.501, 9.972, 4.777], [2.519, 4.278, 3.093], [10.13, 8.344, 10.388], [9.798, 4.611, 3.347], [2.09, 7.889, 3.548], [7.936, 4.336, 9.394], [6.751, 3.254, 7.163], [7.455, 9.864, 10.232], [10.969, 9.197, 1.749], [2.013, 2.691, 9.578], [6.883, 7.021, 10.21], [5.862, 8.74, 2.064], [6.852, 7.193, 4.498]], "Sn": [[4.118, 8.16, 2.926], [10.688, 6.07, 6.575], [0.453, 9.845, 10.974], [4.62, 4.99, 2.048], [9.88, 3.636, 1.624], [0.477, 0.973, 5.153], [9.363, 3.188, 4.991], [4.778, 3.154, 7.347], [6.002, 0.174, 9.322], [5.2, 6.679, 5.505], [8.131, 5.906, 3.675]], "Zn": [[5.922, 8.945, 0.188], [10.012, 4.868, 9.394], [4.202, 10.995, 6.46], [0.491, 1.884, 10.49], [2.604, 5.487, 7.978], [8.332, 2.562, 8.886], [3.355, 10.739, 0.721], [0.259, 10.879, 7.769], [1.214, 6.032, 3.263], [8.392, 0.687, 3.452]]}}, "structure_relaxed_by_dft": {"cubic_cell_side_angstrom": 11.047, "positions_angstrom": {"Hf": [[3.752, 3.243, 10.319], [7.902, 0.02, 6.675], [5.699, 1.842, 1.383], [6.088, 2.72, 4.683], [8.51, 0.377, 0.279]], "In": [[8.445, 8.207, 9.114], [2.19, 2.451, 2.324], [5.134, 6.791, 9.061], [10.148, 7.297, 1.112], [2.914, 9.01, 8.956], [1.404, 10.017, 2.877], [2.838, 4.633, 5.138], [2.406, 6.654, 0.264], [7.28, 5.103, 0.102], [7.466, 8.944, 3.208], [0.919, 2.92, 7.736], [2.229, 8.218, 5.647], [9.866, 8.907, 5.639], [7.606, 5.111, 7.45]], "O": [[9.36, 4.444, 6.532], [3.707, 1.962, 0.954], [1.833, 0.991, 3.695], [5.96, 10.733, 7.362], [10.26, 0.312, 10.432], [4.716, 1.699, 5.829], [8.31, 10.478, 1.954], [3.345, 6.511, 6.42], [5.017, 3.25, 2.964], [0.768, 6.159, 1.422], [6.182, 6.623, 7.261], [1.498, 0.292, 0.784], [6.513, 1.318, 3.146], [7.886, 1.692, 5.374], [7.928, 0.83, 8.529], [3.006, 6.873, 9.275], [4.953, 8.919, 9.451], [9.982, 0.336, 6.53], [7.581, 4.148, 4.492], [9.454, 5.227, 0.362], [0.657, 3.009, 1.061], [1.148, 10.041, 9.088], [0.233, 2.961, 5.662], [2.805, 3.686, 7.009], [9.443, 6.864, 5.116], [4.296, 6.182, 3.698], [1.026, 5.727, 5.163], [4.502, 4.618, 8.895], [8.738, 2.26, 1.228], [9.231, 6.426, 8.194], [8.233, 10.046, 4.767], [8.696, 7.413, 2.485], [3.037, 9.606, 6.976], [3.196, 4.683, 0.554], [0.645, 5.129, 8.098], [5.634, 3.732, 0.449], [6.784, 5.437, 2.105], [5.112, 10.986, 0.148], [6.921, 1.502, 10.795], [8.588, 9.248, 7.339], [4.954, 4.438, 5.543], [1.525, 1.022, 6.918], [10.37, 2.906, 9.198], [2.258, 8.771, 0.024], [3.429, 10.018, 2.476], [4.48, 8.55, 4.893], [0.405, 7.971, 6.744], [4.759, 1.853, 8.975], [4.228, 6.932, 1.239], [10.051, 1.685, 3.758], [0.463, 9.982, 4.772], [2.426, 4.323, 3.16], [10.136, 8.293, 10.353], [9.818, 4.609, 3.331], [2.077, 7.908, 3.534], [7.914, 4.294, 9.363], [6.697, 3.269, 7.025], [7.472, 9.872, 10.245], [10.957, 9.189, 1.722], [2.04, 2.679, 9.578], [6.892, 6.995, 10.217], [5.849, 8.785, 2.059], [6.845, 7.185, 4.491]], "Sn": [[4.106, 8.192, 2.91], [10.658, 6.087, 6.592], [0.447, 9.795, 10.926], [4.687, 5.03, 2.049], [9.995, 3.692, 1.579], [0.477, 0.98, 5.173], [9.375, 3.187, 4.977], [4.753, 3.154, 7.356], [6.037, 0.203, 9.34], [5.18, 6.698, 5.496], [8.145, 5.913, 3.674]], "Zn": [[5.931, 8.908, 0.169], [10.021, 4.898, 9.384], [4.221, 10.956, 6.434], [0.572, 1.801, 10.557], [2.576, 5.5, 7.986], [8.464, 2.533, 8.954], [3.322, 10.723, 0.67], [0.218, 10.895, 7.81], [1.197, 6.041, 3.272], [8.403, 0.685, 3.476]]}}, "run_times": ["melt and quench on the learned potential PET-MAD-S 1.6 (with VASP's single points, to correct its pressure), 6 runs (100 to 103 atoms): 3,287 to 4,741 s each on 16 vCPUs (AMD EPYC, Intel Xeon).", "r²SCAN+rVV10 relaxation in VASP, 6 runs (100 to 103 atoms): 772 to 16,506 s each on 16 vCPUs (AMD EPYC, Intel Xeon).", "r²SCAN response to a field in VASP, 4 runs (100 to 102 atoms): 1,627 to 3,017 s each on 16 vCPUs (AMD EPYC, Intel Xeon).", "r²SCAN+rVV10 force constants in VASP, 4 runs (100 to 102 atoms): 1,496 to 2,932 s each on 16 vCPUs (AMD EPYC).", "r²SCAN+rVV10 elastic constants in VASP, 6 runs (100 to 103 atoms): 2,731 to 6,732 s each on 16 vCPUs (AMD EPYC, Intel Xeon).", "HSE06 levels in VASP, 4 runs (100 to 102 atoms): 340 to 465 s each on 16 vCPUs (AMD EPYC, Intel Xeon).", "r²SCAN optical spectrum in VASP, 4 runs (100 to 102 atoms): 1,814 to 2,399 s each on 16 vCPUs (AMD EPYC, Intel Xeon).", "r²SCAN response to a field in VASP (again, by damped steps, as the Born charges had missed their sum rule) (102 atoms): 6,856 s on 16 vCPUs (AMD EPYC)."]}